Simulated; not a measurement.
{"series": "recombinative desorption, as the reaction changes (crystal: Si; face: (001)-2×1 with unrebonded SB steps; cover of the other sites: H; site: two neighbouring atoms of a step's edge; site's atoms: Si and Ge)", "what_changes": "the reaction", "about": "These values are gathered from the members' own records, and the series may have further members that aren't given here. A pair of members is compared in the methods that have both. The methods disagree on it if two put it in opposite orders, each by more than any stated margin, and it's otherwise too close to tell if one is within that margin. Signs are counted likewise. A percentage is null where the mean size is within the margin. Agreement between methods doesn't show that they're right.", "quantities": [{"quantity": "the barrier from the lowest earlier minimum on the surface to the saddle, in eV", "methods_and_checks": [{"for": ["Br* + H* → HBr(g), at two neighbouring atoms of a step's edge (Si–Br and Ge–H)", "Cl* + H* → HCl(g), at two neighbouring atoms of a step's edge (Si–Cl and Ge–H)"], "about": "Plane-wave PAW DFT on slabs in the DFT code, with no zero-point terms. A learned potential proposed the structures, r²SCAN+rVV10 converged them, and any other method is a single point on those. This sort of step missed our check against measurements. Against 6 measured barriers to the desorption of H₂ from Si, Ge and diamond, and of HCl and HBr from Ge, with zero-point terms added and the lowest of our mechanisms for each, r²SCAN+rVV10 was off by 0.33 eV on average (15% of their mean size), and too high in 4. On the same structures the error was 0.34 eV (15%) in HSE06-D3(BJ), 0.43 eV (19%) in rev-vdW-DF2, 0.49 eV (21%) in RPBE. Of 8 differences over 0.3 eV between those cases, r²SCAN+rVV10 had the right sign in 8, and was off by 0.63 eV (39%) on average. Most of the references rest on desorption peaks with an assumed prefactor, and are uncertain by about 15%. The largest misses, on diamond, are each for one mechanism. RPBE has no dispersion term, so can put a state that dispersion binds, as it does a large adsorbed molecule, far too high. The methods' agreement is therefore also counted without it."}, {"for": ["CH₃* + H* → CH₄(g), at two neighbouring atoms of a step's edge (Si–CH₃ and Ge–H)", "H* + H* → H₂(g), at two neighbouring atoms of a step's edge (Si–H and Ge–H)"], "about": "Plane-wave PAW DFT on slabs in the DFT code, with no zero-point terms. A learned potential proposed the structures, r²SCAN+rVV10 converged them, and any other method is a single point on those. This sort of step missed our check against measurements. Against 6 measured barriers to the desorption of H₂ from Si, Ge and diamond, and of HCl and HBr from Ge, with zero-point terms added and the lowest of our mechanisms for each, r²SCAN+rVV10 was off by 0.33 eV on average (15% of their mean size), and too high in 4. On the same structures the error was 0.34 eV (15%) in HSE06-D3(BJ), 0.43 eV (19%) in rev-vdW-DF2, 0.49 eV (21%) in RPBE. Of 8 differences over 0.3 eV between those cases, r²SCAN+rVV10 had the right sign in 8, and was off by 0.63 eV (39%) on average. Most of the references rest on desorption peaks with an assumed prefactor, and are uncertain by about 15%. The largest misses, on diamond, are each for one mechanism. RPBE has no dispersion term, so can put a state that dispersion binds, as it does a large adsorbed molecule, far too high. The methods' agreement is therefore also counted without it. A value “on a cluster” is a hybrid's on the slab, corrected to the named method on a cluster that is cut from it, and so isn't independent of that hybrid's."}], "members": [{"member": "Br* + H* → HBr(g), at two neighbouring atoms of a step's edge (Si–Br and Ge–H)", "note": "The path rises with no saddle."}, {"member": "CH₃* + H* → CH₄(g), at two neighbouring atoms of a step's edge (Si–CH₃ and Ge–H)", "note": "Its own record lists a doubt.", "r²SCAN+rVV10": 2.7, "CCSD(T) on a cluster": 3.0, "HSE06-D3(BJ)": 2.75, "rev-vdW-DF2": 2.49, "RPBE": 2.56, "ωB97M-V on a cluster": 3.0}, {"member": "Cl* + H* → HCl(g), at two neighbouring atoms of a step's edge (Si–Cl and Ge–H)", "note": "The path rises with no saddle."}, {"member": "H* + H* → H₂(g), at two neighbouring atoms of a step's edge (Si–H and Ge–H)", "note": "Its own record lists a doubt.", "r²SCAN+rVV10": 2.21, "HSE06-D3(BJ)": 2.19, "rev-vdW-DF2": 1.89, "RPBE": 1.96, "ωB97M-V on a cluster": 2.49}], "agreement": {"margin": 0.03, "all methods but CCSD(T) on a cluster and RPBE and ωB97M-V on a cluster": {"on_each_member's_sign": {"agree": 2, "disagree": 0}, "on_each_pair's_order": {"agree": 1, "disagree": 0}}, "all methods": {"on_each_member's_sign": {"agree": 2, "disagree": 0}, "on_each_pair's_order": {"agree": 1, "disagree": 0}}, "HSE06-D3(BJ) against r²SCAN+rVV10": {"on_each_member's_sign": {"agree": 2, "disagree": 0}, "on_each_pair's_order": {"agree": 1, "disagree": 0}, "mean_difference": 0.015, "mean_absolute_difference_as_percent_of_the_mean_size": 1.4, "mean_absolute_difference_in_changes_between_members_as_percent_of_their_mean_size": 14.3}, "rev-vdW-DF2 against r²SCAN+rVV10": {"on_each_member's_sign": {"agree": 2, "disagree": 0}, "on_each_pair's_order": {"agree": 1, "disagree": 0}, "mean_difference": -0.265, "mean_absolute_difference_as_percent_of_the_mean_size": 10.8, "mean_absolute_difference_in_changes_between_members_as_percent_of_their_mean_size": 22.4}, "RPBE against r²SCAN+rVV10": {"on_each_member's_sign": {"agree": 2, "disagree": 0}, "on_each_pair's_order": {"agree": 1, "disagree": 0}, "mean_difference": -0.195, "mean_absolute_difference_as_percent_of_the_mean_size": 7.9, "mean_absolute_difference_in_changes_between_members_as_percent_of_their_mean_size": 22.4}, "ωB97M-V on a cluster against r²SCAN+rVV10": {"on_each_member's_sign": {"agree": 2, "disagree": 0}, "on_each_pair's_order": {"agree": 1, "disagree": 0}, "mean_difference": 0.29, "mean_absolute_difference_as_percent_of_the_mean_size": 11.8, "mean_absolute_difference_in_changes_between_members_as_percent_of_their_mean_size": 4.1}}}, {"quantity": "the largest rise on the whole way from the reactants to the products, any desorption included, in eV", "methods_and_checks": [{"for": ["Br* + H* → HBr(g), at two neighbouring atoms of a step's edge (Si–Br and Ge–H)", "Cl* + H* → HCl(g), at two neighbouring atoms of a step's edge (Si–Cl and Ge–H)"], "about": "Plane-wave PAW DFT on slabs in the DFT code, with no zero-point terms. A learned potential proposed the structures, r²SCAN+rVV10 converged them, and any other method is a single point on those. This sort of step missed our check against measurements. Against 6 measured barriers to the desorption of H₂ from Si, Ge and diamond, and of HCl and HBr from Ge, with zero-point terms added and the lowest of our mechanisms for each, r²SCAN+rVV10 was off by 0.33 eV on average (15% of their mean size), and too high in 4. On the same structures the error was 0.34 eV (15%) in HSE06-D3(BJ), 0.43 eV (19%) in rev-vdW-DF2, 0.49 eV (21%) in RPBE. Of 8 differences over 0.3 eV between those cases, r²SCAN+rVV10 had the right sign in 8, and was off by 0.63 eV (39%) on average. Most of the references rest on desorption peaks with an assumed prefactor, and are uncertain by about 15%. The largest misses, on diamond, are each for one mechanism. RPBE has no dispersion term, so can put a state that dispersion binds, as it does a large adsorbed molecule, far too high. The methods' agreement is therefore also counted without it."}, {"for": ["CH₃* + H* → CH₄(g), at two neighbouring atoms of a step's edge (Si–CH₃ and Ge–H)", "H* + H* → H₂(g), at two neighbouring atoms of a step's edge (Si–H and Ge–H)"], "about": "Plane-wave PAW DFT on slabs in the DFT code, with no zero-point terms. A learned potential proposed the structures, r²SCAN+rVV10 converged them, and any other method is a single point on those. This sort of step missed our check against measurements. Against 6 measured barriers to the desorption of H₂ from Si, Ge and diamond, and of HCl and HBr from Ge, with zero-point terms added and the lowest of our mechanisms for each, r²SCAN+rVV10 was off by 0.33 eV on average (15% of their mean size), and too high in 4. On the same structures the error was 0.34 eV (15%) in HSE06-D3(BJ), 0.43 eV (19%) in rev-vdW-DF2, 0.49 eV (21%) in RPBE. Of 8 differences over 0.3 eV between those cases, r²SCAN+rVV10 had the right sign in 8, and was off by 0.63 eV (39%) on average. Most of the references rest on desorption peaks with an assumed prefactor, and are uncertain by about 15%. The largest misses, on diamond, are each for one mechanism. RPBE has no dispersion term, so can put a state that dispersion binds, as it does a large adsorbed molecule, far too high. The methods' agreement is therefore also counted without it. A value “on a cluster” is a hybrid's on the slab, corrected to the named method on a cluster that is cut from it, and so isn't independent of that hybrid's."}], "members": [{"member": "Br* + H* → HBr(g), at two neighbouring atoms of a step's edge (Si–Br and Ge–H)", "note": "No saddle was found. Its own record lists a doubt.", "r²SCAN+rVV10": 2.88, "HSE06-D3(BJ)": 2.97, "rev-vdW-DF2": 2.79, "RPBE": 2.22}, {"member": "CH₃* + H* → CH₄(g), at two neighbouring atoms of a step's edge (Si–CH₃ and Ge–H)", "note": "Its own record lists a doubt.", "r²SCAN+rVV10": 2.7, "CCSD(T) on a cluster": 3.0, "HSE06-D3(BJ)": 2.75, "rev-vdW-DF2": 2.49, "RPBE": 2.56, "ωB97M-V on a cluster": 3.0}, {"member": "Cl* + H* → HCl(g), at two neighbouring atoms of a step's edge (Si–Cl and Ge–H)", "note": "No saddle was found. Its own record lists a doubt.", "r²SCAN+rVV10": 2.84, "HSE06-D3(BJ)": 2.86, "rev-vdW-DF2": 2.76, "RPBE": 2.23}, {"member": "H* + H* → H₂(g), at two neighbouring atoms of a step's edge (Si–H and Ge–H)", "note": "Its own record lists a doubt.", "r²SCAN+rVV10": 2.21, "HSE06-D3(BJ)": 2.19, "rev-vdW-DF2": 1.94, "RPBE": 1.96, "ωB97M-V on a cluster": 2.49}], "agreement": {"margin": 0.03, "all methods but RPBE and CCSD(T) on a cluster and ωB97M-V on a cluster": {"on_each_member's_sign": {"agree": 4, "disagree": 0}, "on_each_pair's_order": {"agree": 5, "disagree": 0, "too_close_to_tell": 1}}, "all methods": {"on_each_member's_sign": {"agree": 4, "disagree": 0}, "on_each_pair's_order": {"agree": 3, "disagree": 2, "too_close_to_tell": 1}}, "HSE06-D3(BJ) against r²SCAN+rVV10": {"on_each_member's_sign": {"agree": 4, "disagree": 0}, "on_each_pair's_order": {"agree": 6, "disagree": 0}, "mean_difference": 0.035, "mean_absolute_difference_as_percent_of_the_mean_size": 1.7, "mean_absolute_difference_in_changes_between_members_as_percent_of_their_mean_size": 16.7}, "rev-vdW-DF2 against r²SCAN+rVV10": {"on_each_member's_sign": {"agree": 4, "disagree": 0}, "on_each_pair's_order": {"agree": 5, "disagree": 0, "too_close_to_tell": 1}, "mean_difference": -0.162, "mean_absolute_difference_as_percent_of_the_mean_size": 6.1, "mean_absolute_difference_in_changes_between_members_as_percent_of_their_mean_size": 32.1}, "RPBE against r²SCAN+rVV10": {"on_each_member's_sign": {"agree": 4, "disagree": 0}, "on_each_pair's_order": {"agree": 3, "disagree": 2, "too_close_to_tell": 1}, "mean_difference": -0.415, "mean_absolute_difference_as_percent_of_the_mean_size": 15.6, "mean_absolute_difference_in_changes_between_members_as_percent_of_their_mean_size": 89.3}, "ωB97M-V on a cluster against r²SCAN+rVV10": {"on_each_member's_sign": {"agree": 2, "disagree": 0}, "on_each_pair's_order": {"agree": 1, "disagree": 0}, "mean_difference": 0.29, "mean_absolute_difference_as_percent_of_the_mean_size": 11.8, "mean_absolute_difference_in_changes_between_members_as_percent_of_their_mean_size": 4.1}}}, {"quantity": "the reaction energy, in eV", "methods_and_checks": [{"for": ["Br* + H* → HBr(g), at two neighbouring atoms of a step's edge (Si–Br and Ge–H)", "Cl* + H* → HCl(g), at two neighbouring atoms of a step's edge (Si–Cl and Ge–H)"], "about": "Plane-wave PAW DFT on slabs in the DFT code, with no zero-point terms. A learned potential proposed the structures, r²SCAN+rVV10 converged them, and any other method is a single point on those. This sort of step missed our check against measurements. Against 6 measured barriers to the desorption of H₂ from Si, Ge and diamond, and of HCl and HBr from Ge, with zero-point terms added and the lowest of our mechanisms for each, r²SCAN+rVV10 was off by 0.33 eV on average (15% of their mean size), and too high in 4. On the same structures the error was 0.34 eV (15%) in HSE06-D3(BJ), 0.43 eV (19%) in rev-vdW-DF2, 0.49 eV (21%) in RPBE. Of 8 differences over 0.3 eV between those cases, r²SCAN+rVV10 had the right sign in 8, and was off by 0.63 eV (39%) on average. Most of the references rest on desorption peaks with an assumed prefactor, and are uncertain by about 15%. The largest misses, on diamond, are each for one mechanism. RPBE has no dispersion term, so can put a state that dispersion binds, as it does a large adsorbed molecule, far too high. The methods' agreement is therefore also counted without it."}, {"for": ["CH₃* + H* → CH₄(g), at two neighbouring atoms of a step's edge (Si–CH₃ and Ge–H)", "H* + H* → H₂(g), at two neighbouring atoms of a step's edge (Si–H and Ge–H)"], "about": "Plane-wave PAW DFT on slabs in the DFT code, with no zero-point terms. A learned potential proposed the structures, r²SCAN+rVV10 converged them, and any other method is a single point on those. This sort of step missed our check against measurements. Against 6 measured barriers to the desorption of H₂ from Si, Ge and diamond, and of HCl and HBr from Ge, with zero-point terms added and the lowest of our mechanisms for each, r²SCAN+rVV10 was off by 0.33 eV on average (15% of their mean size), and too high in 4. On the same structures the error was 0.34 eV (15%) in HSE06-D3(BJ), 0.43 eV (19%) in rev-vdW-DF2, 0.49 eV (21%) in RPBE. Of 8 differences over 0.3 eV between those cases, r²SCAN+rVV10 had the right sign in 8, and was off by 0.63 eV (39%) on average. Most of the references rest on desorption peaks with an assumed prefactor, and are uncertain by about 15%. The largest misses, on diamond, are each for one mechanism. RPBE has no dispersion term, so can put a state that dispersion binds, as it does a large adsorbed molecule, far too high. The methods' agreement is therefore also counted without it. A value “on a cluster” is a hybrid's on the slab, corrected to the named method on a cluster that is cut from it, and so isn't independent of that hybrid's."}], "members": [{"member": "Br* + H* → HBr(g), at two neighbouring atoms of a step's edge (Si–Br and Ge–H)", "note": "Its own record lists a doubt.", "r²SCAN+rVV10": 2.88, "HSE06-D3(BJ)": 2.97, "rev-vdW-DF2": 2.79, "RPBE": 2.22}, {"member": "CH₃* + H* → CH₄(g), at two neighbouring atoms of a step's edge (Si–CH₃ and Ge–H)", "note": "Its own record lists a doubt.", "r²SCAN+rVV10": 1.68, "HSE06-D3(BJ)": 1.74, "rev-vdW-DF2": 1.64, "RPBE": 1.11}, {"member": "Cl* + H* → HCl(g), at two neighbouring atoms of a step's edge (Si–Cl and Ge–H)", "note": "Its own record lists a doubt.", "r²SCAN+rVV10": 2.84, "HSE06-D3(BJ)": 2.86, "rev-vdW-DF2": 2.76, "RPBE": 2.23}, {"member": "H* + H* → H₂(g), at two neighbouring atoms of a step's edge (Si–H and Ge–H)", "note": "Its own record lists a doubt.", "r²SCAN+rVV10": 2.01, "HSE06-D3(BJ)": 2.06, "rev-vdW-DF2": 1.94, "RPBE": 1.73}], "agreement": {"margin": 0.03, "all methods but RPBE": {"on_each_member's_sign": {"agree": 4, "disagree": 0}, "on_each_pair's_order": {"agree": 5, "disagree": 0, "too_close_to_tell": 1}}, "all methods": {"on_each_member's_sign": {"agree": 4, "disagree": 0}, "on_each_pair's_order": {"agree": 5, "disagree": 0, "too_close_to_tell": 1}}, "HSE06-D3(BJ) against r²SCAN+rVV10": {"on_each_member's_sign": {"agree": 4, "disagree": 0}, "on_each_pair's_order": {"agree": 6, "disagree": 0}, "mean_difference": 0.055, "mean_absolute_difference_as_percent_of_the_mean_size": 2.3, "mean_absolute_difference_in_changes_between_members_as_percent_of_their_mean_size": 5.0}, "rev-vdW-DF2 against r²SCAN+rVV10": {"on_each_member's_sign": {"agree": 4, "disagree": 0}, "on_each_pair's_order": {"agree": 5, "disagree": 0, "too_close_to_tell": 1}, "mean_difference": -0.07, "mean_absolute_difference_as_percent_of_the_mean_size": 3.0, "mean_absolute_difference_in_changes_between_members_as_percent_of_their_mean_size": 3.6}, "RPBE against r²SCAN+rVV10": {"on_each_member's_sign": {"agree": 4, "disagree": 0}, "on_each_pair's_order": {"agree": 5, "disagree": 0, "too_close_to_tell": 1}, "mean_difference": -0.53, "mean_absolute_difference_as_percent_of_the_mean_size": 22.5, "mean_absolute_difference_in_changes_between_members_as_percent_of_their_mean_size": 26.6}}}]}